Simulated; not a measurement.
{"formula": "TmCuSi", "space_group": "P6_3/mmc", "property": "Raman spectrum", "method": {"name": "harmonic modes at Γ, from force constants by perturbation theory in r²SCAN", "program": "Our DFT code, with our own scripts for the modes and their symmetries", "known_error": "In our tests on 8 metals, half of 23 measured Raman lines were met within 2.1%, but three were 13 to 15% off."}, "notes": ["Only a few kinds of bond are examined in naming a mode's motion, so it may also stretch others.", "The lines' areas aren't calculated.", "The k-points can move a metal's low modes far: in our tests a denser mesh raised one by half in one metal, and made a large imaginary one real in another.", "Our tests of these vibrations against measurement had no crystal with a partly filled 4f shell in the core.", "The remaining notes are on the crystal's structure and ground state.", "Tm is calculated as trivalent, with its 4f electrons held in the core, so their moment and levels are left out. Its PAW file is pslibrary's, regenerated with an added f projector that was set by agreement with VASP."], "caution": "Some of these results are doubtful; see the notes after them.", "structure": {"cell": {"a": 4.075, "c": 7.395}, "sites": [["Tm", "2a", 0, 0, 0], ["Cu", "2c", "1/3", "2/3", 0.25], ["Si", "2d", "1/3", "2/3", 0.75]], "relaxed_in": "r²SCAN", "starting_structure": "a measured one from the Crystallography Open Database"}, "values": {"lines_allowed_by_symmetry": 2, "strongest_line_cm-1": null, "strongest_line_percent_of_area": null, "strongest_line_efficiency_1e-9_per_cm_per_sr": null, "total_efficiency_1e-9_per_cm_per_sr": null, "lines": [{"frequency_cm-1": 126, "symmetry": "E2g", "kinetic_energy_and_motion": "Cu 81%, Si 19%"}, {"frequency_cm-1": 349, "symmetry": "E2g", "kinetic_energy_and_motion": "Si 81%, Cu 19%; stretches Cu–Si"}], "optical_modes_by_where_symmetry_allows_them": {"Raman": "2E2g", "infrared": "2A2u + 2E1u", "neither Raman nor infrared": "2B1g + B2u + E2u"}}, "ground_state": {"method": "r²SCAN", "program": "our DFT code", "energy_above_hull_meV_per_atom": 0, "magnetic_order_without_4f_moments": "none"}, "notes_on_the_results": {"notes": ["In r²SCAN the crystal has no gap, so any laser would be in resonance.", "A separate calculation of its harmonic spectrum, by frozen waves, found no imaginary mode at its own wavevectors."]}, "run_times": {"this_property": ["Our DFT code, r²SCAN DFPT Γ-point phonons with their ground state (6 atoms, 1,008 k-points): 2.0 min on 16 vCPUs (Intel Xeon)."]}}